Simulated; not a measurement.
{"formula": "Ba2Rh2Ge", "space_group": "C2/c", "property": "orbital make-up of the electronic states", "method": {"name": "r²SCAN, with Löwdin's projections of the states", "program": "our DFT code", "known_error": "In our tests on 61 crystals, our DFT code and VASP agreed within 0.05 eV on a centre and 1 point on a share nine times in ten, but another choice of orbitals often changes a share by 10 to 60% of itself, and typically moves a centre by 0.1 eV, or by 0.3 for an early metal's d and 0.7 for a metal's p."}, "notes": ["Our DFT code projects the states on free atoms' orbitals, made orthogonal by Löwdin's method, and our own script averages over energy, so counts and shares are approximate.", "A shell's centre is the mean energy of the middle 80% of its filled states, over all its element's atoms, and its marks are the means around their 10% and 90% points. Its count includes its share of the bonds, so a formally empty shell has one too.", "Energies are from the Fermi level, and states are counted down to −12 eV, or −17 for Ba 5p, Ge 4s and Ge 4p. A shell may have gaps between its marks, so its centre is a mean and needn't be a level. Weight in a distant band can pull a mark far out, and the centre too.", "Densities of states are of both spins, and are converged to about 5%, except beside narrow peaks and in dips. Those at the Fermi level are averaged over about 0.1 eV, so beside a steep edge they take in its tail.", "The rest of the states lies in shells that aren't named, such as most elements' outer s, or in no orbital, as between the atoms. Most metals' empty p shells aren't projected on, so their neighbours' counts and shares take in part of that weight.", "The empty d shell of Ba is projected on for the shares, and not for the counts.", "The d shell of Ba is wide enough to take in part of the neighbours' states, so its weight at the Fermi level can be too high.", "These states are calculated without spin–orbit coupling, which would split Ba 5p."], "structure": {"cell": {"a": 10.53, "b": 6.186, "c": 7.899, "beta": 102.65}, "sites": [["Ba", "8f", 0.1503, 0.1257, 0.1499], ["Rh", "8f", 0.1177, 0.378, 0.5076], ["Ge", "4e", 0, 0.5885, 0.25]], "relaxed_in": "r²SCAN", "starting_structure": "a calculated one from the Alexandria database"}, "values": {"filled_shells": {"Ba 5p": {"electrons_per_atom": 5.9, "centre_eV": -13.6, "lower_mark_eV": -14.1, "upper_mark_eV": -13.0}, "Rh 4d": {"electrons_per_atom": 8.7, "centre_eV": -1.85, "lower_mark_eV": -3.3, "upper_mark_eV": -0.9}, "Ge 4s": {"electrons_per_atom": 1.6, "centre_eV": -8.7, "lower_mark_eV": -9.0, "upper_mark_eV": -4.7}, "Ge 4p": {"electrons_per_atom": 3.1, "centre_eV": -2.84, "lower_mark_eV": -4.4, "upper_mark_eV": -0.3}}, "states_at_the_fermi_level_per_eV_per_atom": 0.68, "mean_states_per_eV_per_atom_in_ranges_from_the_fermi_level": {"−1.5 to 0 eV": 1.07, "−0.3 to 0 eV": 0.7, "0 to 0.3 eV": 0.54, "0 to 1.5 eV": 0.51}, "shares_at_the_fermi_level_percent": {"Rh 4d": 36, "Ba 5d": 25, "Ge 4p": 23, "Ge 4s": 2, "the rest": 14}, "states_at_the_fermi_level_per_eV_per_atom_of_its_element": {"Ba 5d": 0.43, "Rh 4d": 0.61, "Ge 4s": 0.058, "Ge 4p": 0.79}}, "ground_state": {"method": "r²SCAN", "program": "our DFT code", "energy_above_hull_meV_per_atom": 53, "magnetic_order": "none"}, "notes_on_the_results": {"notes": ["Within 1.5 eV of the Fermi level the density of states, per eV and atom and averaged over about 0.1 eV, is highest (2.72) at the lower end of that range. Within 1.5 eV of the Fermi level it is lowest (0.19) at +0.45 eV."]}, "run_times": {"this_property": ["Our DFT code, r²SCAN single point with density of states, 2 runs (10 atoms, 245 k-points, 1,521-point k-mesh for the density of states): 54 s to 1.8 min each on 16 vCPUs (Intel Xeon).", "Of these, the runs added for the analysis of the shells (methods run: r²SCAN) used 14 vCPU-minutes.", "Of these, the runs added for the analysis of the Fermi level (methods run: r²SCAN) used 29 vCPU-minutes.", "A calculation may also rest on runs that weren't added for it."]}}